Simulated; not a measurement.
{"property": "how strain changes a point defect's energies", "host": "bcc W", "formula": "W", "defect": "Re on a site of W", "symbol": "Re_W", "method": "Plane-wave PAW DFT, in a supercell of 128 sites with 6×6×6 k-points, Methfessel–Paxton smearing of 0.2 eV and the defect's own symmetry, at 0 K and without vibrations, dispersion or spin–orbit coupling. It started on that site and was rattled and relaxed, and no other site was searched. PBEsol relaxed the atoms to 0.005 eV/Å without strain, and to 0.01 at each strain of the series. r²SCAN and RPBE each moved the atoms again, without strain. Each method has its own lattice and elastic constants, and its cutoff's middle is 390 eV in PBEsol, 450 eV in r²SCAN and 390 eV in RPBE. Each relaxed cell was searched for lower electronic states of that symmetry. A strained one starts from the unstrained structure and magnetic order, so another form may come lower under strain. Dipoles come from the stress less the perfect supercell's, averaged over the defect's own symmetry.", "known_error": "On about 4×4×4 k-points the main method (PBEsol, or RPBE in Fe, Co and Ni) missed 63 measured volumes of solutes and vacancies in elemental metals by just over 25% of their mean size on average, with every clear sign right, which narrowly fails a mark that was set beforehand. It was worst in iron and for both vacancies that were checked, whose contractions came out about twice the measured ones. No compound was checked. The series' departures from straight lines depend on the k-mesh, and are unsure.", "definitions": "Strain and stress are positive in tension. The conventional cell's a lies along x and its b in the plane of x and y, and tensors are listed as xx, yy, zz, yz, xz and xy. The elastic dipole is minus the formation energy's slope in the strain, with the atoms' chemical potentials fixed. The relaxation volume is that energy's slope in the pressure, where 1 Å³ is 6.24 meV/GPa. It's the crystal's change of volume at a fixed number of sites. An atom's listed neighbours are only its nearest, and may leave out bonds that are over about a tenth longer. Under biaxial strain the crystal is a film on the named plane with a free face, and under uniaxial stress a bar along the named direction with free sides, both by linear elasticity.", "notes": [], "host_crystal": {"space_group": "Im-3m", "a_b_c_Å": {"PBEsol": [3.154, 3.154, 3.154], "r²SCAN": [3.169, 3.169, 3.169], "RPBE": [3.197, 3.197, 3.197]}, "volume_per_atom_Å3": {"PBEsol": 15.69, "r²SCAN": 15.91, "RPBE": 16.34}, "bulk_modulus_GPa": {"PBEsol": 322, "r²SCAN": 319, "RPBE": 293}, "elastic_constants_in_PBEsol_GPa": {"C11": 549, "C12": 209, "C44": 149}}, "structure_in_PBEsol": {"point_group_within_0.04_Å": "m-3m", "in_words": "One Re has 8 W at 2.73 Å, and lies on a site of W, which in the perfect crystal has 8 neighbours at a mean 2.73 Å.", "nearest_atoms_Å": ["Re 0.00 0.00 0.00", "W 1.57 1.57 -1.57", "W -1.57 -1.57 1.57", "W -1.57 -1.57 -1.57", "W -1.57 1.57 -1.57", "W 1.57 1.57 1.57", "W 1.57 -1.57 -1.57", "W 1.57 -1.57 1.57", "W -1.57 1.57 1.57"]}, "Bader_charges_and_volumes_in_PBEsol": "Re -0.61 e and 17.1 Å³", "elastic_dipole_eV": {"PBEsol": [-2.2, -2.2, -2.2, 0.0, 0.0, 0.0], "r²SCAN": [-2.2, -2.2, -2.2, 0.0, 0.0, 0.0], "RPBE": [-2.1, -2.1, -2.1, 0.0, 0.0, 0.0]}, "relaxation_volume_Å3": {"PBEsol": -1.1, "r²SCAN": -1.1, "RPBE": -1.1}, "slopes_of_the_formation_energy": {"meV_per_%_of_biaxial_strain": {"(1 1 0)": {"PBEsol": 26, "r²SCAN": 26, "RPBE": 25}}, "meV_per_%_of_strain_under_uniaxial_stress": {"[1 0 0]": {"PBEsol": 10, "r²SCAN": 10, "RPBE": 9}}}, "agreement_of_the_methods": "Each of the defect's volumes and slopes has 3 methods. Of the 3 that aren't close to zero, they agree on every sign, and their range is a median 6% of the largest size.", "series_in_PBEsol": {"hydrostatic_pressure": {"volume_change_%": [-1.5, 0.0, 1.5], "pressure_GPa": [5.0, 0.0, -4.67], "defect": {"change_in_formation_energy_meV": [-33, 0, 32], "mean_distance_from_Re_to_its_8_nearest_W_Å": [2.714, 2.728, 2.742]}}, "biaxial_strain_on_(1 1 0)": {"strain_%": [-2.0, -1.0, 0.0, 1.0, 2.0], "stress_GPa": [-12.59, -5.97, 0.0, 5.35, 10.14], "volume_change_per_unit_strain": 1.17, "defect": {"change_in_formation_energy_meV": [-57, -27, 0, 25, 47], "mean_distance_from_Re_to_its_8_nearest_W_Å": [2.708, 2.717, 2.728, 2.739, 2.749]}}, "uniaxial_stress_along_[1 0 0]": {"strain_%": [-1.0, 0.0, 1.0], "stress_GPa": [-4.45, 0.0, 4.21], "volume_change_per_unit_strain": 0.45, "defect": {"change_in_formation_energy_meV": [-12, 0, 7], "mean_distance_from_Re_to_its_8_nearest_W_Å": [2.724, 2.728, 2.732]}}}, "run_times": ["PBEsol relaxation, in the DFT code (128 atoms): 39 s on 32 vCPUs (AMD EPYC).", "PBEsol relaxation and search for lower states of the perfect supercell, in the DFT code (128 atoms): 66 s on 32 vCPUs (AMD EPYC).", "PBEsol relaxation and search for lower states, in the DFT code (128 atoms): 292 s on 32 vCPUs (AMD EPYC).", "PBEsol relaxations and searches for lower states under strain of the perfect supercell, in the DFT code, 3 runs (128 atoms): 230 to 774 s each on 32 vCPUs (AMD EPYC).", "PBEsol relaxations and searches for lower states under strain, in the DFT code, 3 runs (128 atoms): 1,489 to 5,290 s each on 32 vCPUs (AMD EPYC 9755, Intel Xeon).", "r²SCAN relaxation and search for lower states of the perfect supercell, in the DFT code (128 atoms): 96 s on 32 vCPUs (AMD EPYC).", "r²SCAN relaxation and search for lower states, in the DFT code (128 atoms): 778 s on 32 vCPUs (Intel Xeon).", "RPBE relaxation and search for lower states of the perfect supercell, in the DFT code (128 atoms): 68 s on 32 vCPUs (AMD EPYC).", "RPBE relaxation and search for lower states, in the DFT code (128 atoms): 322 s on 32 vCPUs (Intel Xeon)."]}